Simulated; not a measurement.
{"formula": "V2NiIr9", "space_group": "P4/mmm", "property": "magnetocrystalline anisotropy and orbital moments", "method": {"name": "r²SCAN with spin–orbit coupling, in the projected form, by second variation, summed by tetrahedra", "program": "dft", "known_error": "On 20 ferromagnetic metals in our tests, given their measured structures and orders, it had the measured easy direction for 16 and the anisotropy constant within a factor of two for 10, but another order can reverse its sign. r²SCAN has no unique form for spins that can tilt. On 60 random magnets with small cells, in the DFT code but with smearing, older PAW data and coarser k-meshes, the spin–orbit part in its multicollinear form, which we trust less, differed from the projected form's by a median of 21%, and had the other sign for 6. In the projected form, second variation came within 10% of self-consistent runs for 56 of the 58 of those that had both."}, "notes": ["In the calculated order, spins are opposed in half of the Ni–Ni pairs at 3.80 Å and in all at 5.37 Å. The real crystal's pattern can be another.", "The anisotropy is for 0 K, and includes the dipolar energy. We haven't tested the orbital moments against measurements.", "An element's sites are numbered as they come in the structure."], "caution": "Some of these results are doubtful; see the notes after them.", "structure": {"cell": {"a": 3.8, "c": 11.386}, "sites": [["V", "2g", 0, 0, 0.3274], ["Ni", "1a", 0, 0, 0], ["Ir", "1c", 0.5, 0.5, 0], ["Ir", "2e", 0, 0.5, 0.5], ["Ir", "2h", 0.5, 0.5, 0.3339], ["Ir", "4i", 0, 0.5, 0.1687]], "relaxed_in": "r²SCAN", "starting_structure": "a calculated one from the Alexandria database"}, "values": {"anisotropy_constant_MJ_per_m3": 0.091, "anisotropy_energy_meV_per_magnetic_atom": 0.093, "easy_axis": "c", "hard_axis": "b", "direction_is_clear_of_the_k_point_error": true, "orbital_moments_μB": {"spins along c": {"Ni": 0.02, "Ir4": 0.004}, "spins along a": {"Ni": 0.03, "Ir4": -0.001}}}, "ground_state": {"method": "r²SCAN", "program": "dft", "energy_above_hull_meV_per_atom": 29, "magnetic_order": "antiferromagnetic", "kind_of_order_is_decided_in_this_method": false}, "notes_on_the_results": {"notes": ["Spin–orbit coupling is added to the collinear state by second variation. In r²SCAN the spin moments within atomic spheres are Ni ±0.56 μB.", "The easiest direction is c. Spins along a cost 0.093 meV per magnetic atom more, and along b, the hardest, 0.528. The barrier between the first two is K = 0.091 MJ/m³, to within about 0.029 from the k-points and how they are summed. The order has less symmetry than the crystal, and this is for the domain whose spins are reversed by the shortest step along b and kept by that along a.", "In meV per magnetic atom, the energy along a less that along c is made of +0.056 from spin–orbit coupling in second variation with smearing, +0.037 from removing the smearing and +0.000 from the dipolar fields between the atoms (without a sample's shape). Half the change in each element's spin–orbit energy is V −0.013, Ni −0.149, Ir +0.350. That splits what two elements cause together equally between them, and would add up to the first part if second order were exact. Here the shares add up to +0.187, which is far from it, so they are at best a rough guide to which element causes the anisotropy.", "Orbital moments are means over a site's atoms, projected on orthogonalised (Löwdin) atomic orbitals, in second variation, and positive where parallel to the atom's spin.", "The elements' parts add up to far more than the first part, as second order isn't enough, so second variation may be far off a self-consistent result.", "The dipolar part is summed over the spin density of the run without spin–orbit coupling. It leaves out each atom's field on itself, taking an atom to be all the points that lie nearest to it.", "In its projected form, r²SCAN sees the spin density only along the direction that is being tested, so a tilt of the spins away from that direction has no exchange field.", "By the DFT code's own check, second variation's spin–orbit part may be off even in sign, through terms of higher order in the coupling or too coarse a k-mesh.", "The finest k-mesh has 4,050 points. The directions' energies are summed on it by tetrahedra, which have no smearing but converge more slowly with the k-mesh. The density, the spin and orbital moments and the elements' shares have a Gaussian smearing of 0.1 eV. The PAW data and the cutoff, of 627 eV, are the defaults of the DFT code.", "The remaining notes are on the crystal's structure and ground state.", "The magnetic order is undecided, since the lowest states are too close to rank with confidence. DFT often gives a metal weak moments that the real one lacks, so this one's may not be real."]}, "run_times": {"this_property": ["r²SCAN single point (24 atoms, 150 k-points, spin-polarised): 41 s on 16 vCPUs (Intel Xeon).", "NumPy and SciPy, dipolar sum over the spin density: 9 s on 16 vCPUs (Intel Xeon).", "r²SCAN single point with force-theorem magnetic anisotropy, continued from the converged state, 2 runs (24 atoms, 150 k-points, spin-polarised): 8.1 min (1,200-point k-mesh for the non-self-consistent bands) and 19 min (4,050-point k-mesh for the non-self-consistent bands) on 16 vCPUs (Intel Xeon).", "Together these used 7.3 vCPU-hours."]}}